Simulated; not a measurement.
{"material": "amorphous Nb₀.₉Ga₀.₁O₂.₄ on monolayer WS₂", "family": "amorphous insulators on monolayer channels", "design": {"channel": "WS2", "host": "Nb", "guest": "Ga", "share": 0.1, "nitrogen": 0}, "what": "one cell of amorphous Nb₀.₉Ga₀.₁O₂.₄", "formula": "Ga3Nb27O72", "method": "Quenched from the melt with the learned potential PET-MAD, which also gave the vibrations, and relaxed with its cell in r²SCAN (our DFT code). The gap with vibrations is from one snapshot, so its difference from the gap at rest is noisy. A gap is at Γ. It passes over one filled level for every 20 anions, and up to as many empty ones that are spread over fewer than ten atoms. Our DFT code is version 0.2.0, and VASP is version 6.6.1, in our patched build r10. PET-MAD gives forces in two ways, as the gradient of its energy and by a quicker direct prediction, which needn't agree with it. This cell was quenched with the gradient, and the glasses in the method's own check against measurements with the direct forces. The optical permittivity is from r²SCAN in VASP.", "check_against_measurements": {"summary": "This method failed its check, against 20 barriers for holes by photoemission on MoS₂ and WS₂ of one or more layers. A change of insulator was 1.31 eV off (root mean square), where 0.5 was allowed and predicting no change gives 1.28. The values were 1.0 eV off, and the worst, one each of TiO₂ and ZnO, 2.5 eV. Three changes of channel on silica were 0.95 eV off, against 0.57. Six conduction edges by internal photoemission were from 0.4 eV too low to 1.4 eV too high. These figures are from before hydrogen was tethered to the anions in the melt. The channel's gap, which the barrier for electrons subtracts, is unchecked, as are the density, the permittivity and the bonds.", "properties": {}}, "caveats": ["By our own rule, a cell is partly crystallised if its cations' strongest Bragg peak is over half a perfect crystal's. Glassy ones have 0.15 to 0.4 of it, and some lie between.", "The hybrid's gaps of these glasses can miss those of real films by about 2 eV either way. Silica's is 9.9 eV against a measured 8.9 (Afanas'ev and Stesmans, 2000)."], "quench_ps": 13.8, "partly_crystallised": false, "density_g_cm3": 3.587, "optical_permittivity_zz": 3.652, "gap_ev": {"r2scan": 3.54, "hse06": 4.559, "dielectric_dependent_pbe0": 5.54, "dielectric_dependent_pbe0_with_vibrations": 4.93}, "cations": {"Ga": {"anions_around": 4.333, "median_bond_angstrom": 1.88}, "Nb": {"anions_around": 5.148, "median_bond_angstrom": 1.923}}, "largest_force_left_ev_angstrom": 0.035, "structure_from_learned_potential": {"lattice_angstrom": [[12.134, 0.0, 0.0], [0.0, 12.134, 0.0], [0.0, 0.0, 12.134]], "sites_fractional": [["O", 0.9483, 0.9915, 0.344], ["Nb", 0.7437, 0.1431, 0.5124], ["Nb", 0.1079, 0.8134, 0.5253], ["O", 0.5023, 0.7572, 0.8505], ["Nb", 0.6377, 0.8266, 0.1941], ["O", 0.8071, 0.8402, 0.2524], ["O", 0.2427, 0.8539, 0.4783], ["Nb", 0.0233, 0.0874, 0.4287], ["O", 0.7175, 0.467, 0.8052], ["O", 0.983, 0.1107, 0.732], ["Nb", 0.269, 0.2775, 0.755], ["O", 0.6132, 0.7977, 0.3755], ["O", 0.104, 0.8171, 0.6948], ["O", 0.1245, 0.9862, 0.8466], ["O", 0.3251, 0.7433, 0.0461], ["Nb", 0.9114, 0.4017, 0.0899], ["O", 0.7664, 0.4272, 0.1526], ["O", 0.3851, 0.9531, 0.9284], ["Nb", 0.8617, 0.8517, 0.3868], ["O", 0.3897, 0.2518, 0.057], ["O", 0.6284, 0.9731, 0.2692], ["Nb", 0.0163, 0.9599, 0.7345], ["O", 0.8627, 0.9595, 0.0139], ["O", 0.5481, 0.1126, 0.9003], ["O", 0.5599, 0.4343, 0.6297], ["O", 0.3408, 0.168, 0.8265], ["O", 0.8391, 0.2937, 0.6939], ["O", 0.1736, 0.0452, 0.4216], ["O", 0.8876, 0.2706, 0.0326], ["O", 0.7857, 0.1652, 0.3498], ["Nb", 0.7796, 0.8742, 0.9271], ["O", 0.8172, 0.7147, 0.4634], ["Nb", 0.3702, 0.8058, 0.9175], ["O", 0.4771, 0.0739, 0.1165], ["O", 0.5128, 0.5046, 0.2168], ["O", 0.3077, 0.6218, 0.2677], ["O", 0.6126, 0.0863, 0.4434], ["Nb", 0.1836, 0.6664, 0.7188], ["O", 0.793, 0.1304, 0.8873], ["Nb", 0.8051, 0.5605, 0.4546], ["O", 0.3581, 0.3505, 0.2672], ["O", 0.2538, 0.0855, 0.0312], ["O", 0.4395, 0.9491, 0.4345], ["O", 0.1033, 0.5847, 0.8197], ["O", 0.1706, 0.4315, 0.3759], ["Nb", 0.6574, 0.5319, 0.1931], ["Nb", 0.1057, 0.4316, 0.8767], ["O", 0.1561, 0.2283, 0.6672], ["O", 0.8972, 0.8963, 0.7971], ["Nb", 0.6963, 0.3737, 0.6833], ["Nb", 0.3038, 0.972, 0.3645], ["O", 0.0625, 0.4333, 0.0205], ["Nb", 0.1346, 0.1099, 0.945], ["O", 0.7007, 0.5196, 0.3491], ["O", 0.5887, 0.8596, 0.6052], ["Nb", 0.0386, 0.3816, 0.3771], ["O", 0.3413, 0.1087, 0.2906], ["O", 0.7653, 0.9439, 0.4686], ["Nb", 0.6737, 0.123, 0.2574], ["O", 0.0108, 0.3429, 0.5353], ["O", 0.9152, 0.1477, 0.5327], ["O", 0.6486, 0.5605, 0.0168], ["O", 0.1414, 0.2539, 0.8867], ["O", 0.6312, 0.2545, 0.7563], ["Nb", 0.5965, 0.9186, 0.4575], ["Nb", 0.4216, 0.4937, 0.6005], ["O", 0.5622, 0.2347, 0.2503], ["O", 0.0268, 0.9556, 0.567], ["Ga", 0.3492, 0.7421, 0.198], ["O", 0.9837, 0.3928, 0.2247], ["Nb", 0.412, 0.2231, 0.2085], ["Nb", 0.983, 0.2607, 0.6603], ["O", 0.939, 0.5099, 0.407], ["Ga", 0.8624, 0.1159, 0.0264], ["Nb", 0.5805, 0.7451, 0.7143], ["Nb", 0.6735, 0.105, 0.8051], ["O", 0.6663, 0.8616, 0.0481], ["O", 0.1291, 0.6626, 0.5708], ["O", 0.3551, 0.3586, 0.6478], ["O", 0.2709, 0.7653, 0.8096], ["Nb", 0.7505, 0.5811, 0.9105], ["O", 0.7734, 0.4956, 0.5852], ["O", 0.7039, 0.6817, 0.7676], ["Nb", 0.4178, 0.1074, 0.9851], ["O", 0.0136, 0.7947, 0.4063], ["O", 0.715, 0.0788, 0.6535], ["O", 0.4099, 0.4997, 0.453], ["O", 0.5041, 0.64, 0.6417], ["Ga", 0.3786, 0.4979, 0.3003], ["O", 0.7, 0.2815, 0.5354], ["O", 0.6963, 0.6782, 0.1924], ["O", 0.2879, 0.8735, 0.2533], ["O", 0.302, 0.5799, 0.677], ["O", 0.0436, 0.2187, 0.3543], ["O", 0.6743, 0.9384, 0.8289], ["O", 0.7477, 0.1217, 0.1284], ["O", 0.0171, 0.1045, 0.0343], ["O", 0.255, 0.4146, 0.8391], ["O", 0.0133, 0.3788, 0.7698], ["O", 0.8707, 0.5108, 0.9709], ["O", 0.8154, 0.7251, 0.9424], ["O", 0.4939, 0.7882, 0.1853]]}, "structure_after_r2scan": {"lattice_angstrom": [[12.387, -0.106, 0.192], [-0.106, 12.121, 0.287], [0.192, 0.287, 11.942]], "sites_fractional": [["O", 0.9381, 0.0096, 0.3356], ["Nb", 0.7487, 0.1549, 0.509], ["Nb", 0.1167, 0.8481, 0.5196], ["O", 0.4967, 0.7691, 0.853], ["Nb", 0.6417, 0.8222, 0.1989], ["O", 0.8109, 0.8411, 0.2461], ["O", 0.2656, 0.8513, 0.4929], ["Nb", 0.022, 0.0847, 0.4258], ["O", 0.7171, 0.462, 0.8076], ["O", 0.9851, 0.118, 0.734], ["Nb", 0.2634, 0.2851, 0.7696], ["O", 0.6197, 0.7909, 0.3803], ["O", 0.1119, 0.8376, 0.6897], ["O", 0.1206, 0.9938, 0.858], ["O", 0.3272, 0.7314, 0.0471], ["Nb", 0.9061, 0.3961, 0.0917], ["O", 0.7654, 0.4198, 0.1577], ["O", 0.3621, 0.949, 0.9299], ["Nb", 0.8633, 0.8554, 0.3814], ["O", 0.3926, 0.2444, 0.0516], ["O", 0.6333, 0.9699, 0.2703], ["Nb", 0.0229, 0.966, 0.7421], ["O", 0.8692, 0.9586, 0.0088], ["O", 0.5357, 0.0976, 0.8933], ["O", 0.5667, 0.4469, 0.6278], ["O", 0.3191, 0.1635, 0.8439], ["O", 0.8359, 0.2927, 0.685], ["O", 0.1575, 0.9991, 0.4077], ["O", 0.887, 0.2702, 0.0256], ["O", 0.7833, 0.1853, 0.3423], ["Nb", 0.7821, 0.8753, 0.9271], ["O", 0.8279, 0.7106, 0.4548], ["Nb", 0.3589, 0.8017, 0.9134], ["O", 0.4603, 0.0604, 0.1217], ["O", 0.5188, 0.4999, 0.2329], ["O", 0.3126, 0.6122, 0.2689], ["O", 0.6238, 0.0862, 0.4378], ["Nb", 0.1814, 0.671, 0.7027], ["O", 0.7825, 0.1273, 0.8896], ["Nb", 0.82, 0.5569, 0.4482], ["O", 0.3638, 0.3417, 0.2639], ["O", 0.2458, 0.0832, 0.0507], ["O", 0.45, 0.9449, 0.4224], ["O", 0.0923, 0.5852, 0.8007], ["O", 0.1782, 0.4349, 0.3546], ["Nb", 0.6596, 0.5262, 0.199], ["Nb", 0.0956, 0.436, 0.8762], ["O", 0.1601, 0.2451, 0.6766], ["O", 0.9024, 0.8957, 0.7951], ["Nb", 0.6937, 0.3793, 0.6816], ["Nb", 0.3102, 0.9581, 0.3633], ["O", 0.0544, 0.4467, 0.0222], ["Nb", 0.1368, 0.1132, 0.9577], ["O", 0.7132, 0.5144, 0.3525], ["O", 0.5877, 0.8634, 0.6058], ["Nb", 0.0492, 0.3803, 0.3703], ["O", 0.3337, 0.1065, 0.3013], ["O", 0.7673, 0.9386, 0.4655], ["Nb", 0.6751, 0.1251, 0.2605], ["O", 0.0203, 0.344, 0.5325], ["O", 0.9104, 0.1522, 0.523], ["O", 0.6477, 0.5514, 0.0216], ["O", 0.1375, 0.2635, 0.9006], ["O", 0.6301, 0.2544, 0.7559], ["Nb", 0.6002, 0.9175, 0.451], ["Nb", 0.4238, 0.4978, 0.605], ["O", 0.56, 0.226, 0.239], ["O", 0.0309, 0.9807, 0.5716], ["Ga", 0.3587, 0.7349, 0.1985], ["O", 0.9793, 0.3734, 0.2254], ["Nb", 0.4114, 0.2143, 0.2062], ["Nb", 0.9786, 0.2669, 0.6654], ["O", 0.9505, 0.5079, 0.3955], ["Ga", 0.8635, 0.1131, 0.0243], ["Nb", 0.5756, 0.7468, 0.7173], ["Nb", 0.6684, 0.1023, 0.8051], ["O", 0.672, 0.8679, 0.0512], ["O", 0.1191, 0.6882, 0.5622], ["O", 0.3679, 0.3628, 0.6696], ["O", 0.2664, 0.7563, 0.8052], ["Nb", 0.7475, 0.5776, 0.91], ["O", 0.7885, 0.4933, 0.5856], ["O", 0.6938, 0.6781, 0.7673], ["Nb", 0.408, 0.0966, 0.9866], ["O", 0.0156, 0.8202, 0.4111], ["O", 0.7085, 0.0829, 0.6509], ["O", 0.4081, 0.4905, 0.4576], ["O", 0.4941, 0.6444, 0.6504], ["Ga", 0.3758, 0.4861, 0.3041], ["O", 0.6974, 0.2887, 0.5317], ["O", 0.6975, 0.6745, 0.1914], ["O", 0.2993, 0.8649, 0.2514], ["O", 0.2919, 0.581, 0.6586], ["O", 0.0713, 0.2167, 0.3606], ["O", 0.6801, 0.9347, 0.8269], ["O", 0.7506, 0.118, 0.1293], ["O", 0.015, 0.1062, 0.0433], ["O", 0.2437, 0.4285, 0.8401], ["O", 0.0008, 0.3744, 0.7783], ["O", 0.8648, 0.5085, 0.9696], ["O", 0.8073, 0.7236, 0.9395], ["O", 0.5002, 0.7833, 0.1891]]}, "run_times": ["r²SCAN and HSE06 on the channel in our DFT code, 2 runs (3 to 12 atoms): 22 to 28 s each on 16 vCPUs (AMD EPYC, Intel Xeon).", "melt and quench of the film with PET-MAD, 16 runs (121 atoms): 772 to 2,103 s each on 4 vCPUs (AMD EPYC, Intel Xeon).", "relaxation of the sheet on the film with PET-MAD and D3, 16 runs (157 atoms): 383 to 589 s each on 4 vCPUs (AMD EPYC, Intel Xeon).", "r²SCAN+rVV10 relaxation of the stack in our DFT code, 16 runs (157 atoms): 59 to 190 s each on 16 vCPUs (AMD EPYC, Intel Xeon).", "melt, quench and vibrations of the glass with PET-MAD, on its energy's gradient, 6 runs (102 atoms): 3,285 to 3,329 s each on 4 vCPUs (AMD EPYC).", "r²SCAN relaxation of the glass in our DFT code, 6 runs (102 atoms): 168 to 467 s each on 16 vCPUs (AMD EPYC, Intel Xeon).", "levels of the glass in our DFT code, once with HSE06 and twice with dielectric-dependent PBE0, 6 runs (102 atoms): 267 to 766 s each on 16 vCPUs (AMD EPYC, Intel Xeon)."]}